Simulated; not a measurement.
{"property": "capture of carriers at a defect's level", "host": "wurtzite ZnO", "formula": "ZnO", "space_group": "P6_3mc", "defect": "Mo on a site of Zn", "symbol": "Mo_Zn", "level": "(+3/+2)", "series": ["Capture at the levels of Mo_Zn in wurtzite ZnO", "Capture at the (+3/+2) level of Mo_Zn in wurtzite ZnO, alone and with a neighbouring defect", "Capture at the (+3/+2) level of defects on a site of Zn in wurtzite ZnO", "Capture at the (+3/+2) level of Mo on a cation's site, in several hosts"], "method": "Every value is calculated by DFT, and not measured, in our plane-wave PAW DFT code. Each is under its method's name: the screened hybrid HSE06; DD-r²SCAN, which is r²SCAN with a share of 1/ε∞ = 0.229 of unscreened exact exchange; the middle-range hybrid HISS; or plain r²SCAN, whose gap is too narrow. The cell has 140 sites, on r²SCAN's lattice, with one mean-value k-point and smooth cutoffs centred on 510 eV (HSE06 and HISS) and 540 eV (DD-r²SCAN and r²SCAN). Each charge's start came from a search of many sites, shapes and spins in r²SCAN and HSE06. HSE06 relaxed those starts. To find two states that a downhill path joins, one charge's structure is then given the other charge and relaxed. Each method relaxed both states at those spins, and followed each along the line through the minima, with closed shells kept unpolarised. Lower electronic states were searched for at both minima's structures, and not at the other points. The points take a looser SCF tolerance than the default, which moved a test's energy by under 0.2 meV. Where the carrier leaves its orbital on the defect, the difference of the two curves is extended as a straight line. Levels have Kumagai and Oba's correction (Phys. Rev. B 89, 195205), and count from that method's own band edges. The ions beyond the cell are added, as a second vibration that a point charge displaces, to the relaxation energies, Huang–Rhys factors, light, barriers and cross-sections. Cross-sections follow Alkauskas, Yan and Van de Walle (Phys. Rev. B 90, 075202), on each method's anharmonic curves. All take HSE06's electron–phonon coupling with the bands within 26 meV of the edge, uncorrected for the cell's charge, and a point charge's Sommerfeld factor at HSE06's harmonic mean mass. That analysis is by our own code. There is no spin–orbit coupling, dispersion term, vibrational entropy or narrowing of the gap by vibrations.", "lab_check": {"result": "This kind missed most of the marks that were set before it was compared with measurements. Only its levels passed. The figures are HSE06's, mostly for Si, Ge and GaN, and no gate oxide or silicon nitride was checked.", "levels": "Passed in HSE06 and DD-r²SCAN, and missed in the other two. 55 of 57 were found, and missed by 0.13 eV on average (10% of the gap), and by up to 0.67. DD-r²SCAN's missed by 0.13, HISS's by 0.18 and r²SCAN's by 0.28. Differences within a host missed by 0.14 eV, which is 90% of their mean size, though those over 0.2 eV had the right sign in 93% of pairs. The only three in oxides (Ga₂O₃ and ZnO) were all about 0.4 eV too shallow (34 to 71% of their depth). HSE06's gaps of GaN and AlN are 8% too narrow, and the other hybrids' 5 to 16% too wide. Oxides' gaps may be further off.", "relaxation_energies": "Missed. 20 were too large by 0.17 eV on average (53% of the measured mean), as an offset and not a factor, and the other hybrids' were larger still. In GaN about 0.07 eV of that comes from how the measured ones are defined. Changes within a host were good to 28%, and those over 0.1 eV had the right sign in 96% of pairs. Ten phonon energies were 37% too low, largely as they leave out the ions beyond the cell.", "light": "Missed. All 16 energies were too low, by 0.45 eV on average (17%; DD-r²SCAN's missed by 12% and HISS's by 11%) and by up to 1.3 in ZnO, though changes over 0.2 eV within a host all had the right sign. Ten widths in GaN were within 11% on average, but their order was unreliable.", "cross_sections": "Missed badly. 30 of 44 got a value. The 16 that release under three times their relaxation energy were off by a median factor of 10, and by up to 10⁵. The other 14 were off by a median factor of about 6,000, and by up to 10¹⁰ or more, nearly all too low, as were all 7 at attractive centres.", "barriers": "Missed. The cross-sections' own had a value for only 11, which missed by 0.02 eV on average, or as much as their size. Of the 16 classical barriers on the curves, 8 were under 0.1 eV, and the rest were 0.12 to 2.3 eV. So a high barrier or a small cross-section here doesn't show that the real capture is slow."}, "known_error": "A random sample, of 69 levels of 25 defects, was repeated in HSE06 in a cell about twice as large, at one k-point. In gaps over 2 eV the levels moved by 0.3% of the gap on average, the relaxation energies by 1.5% of their mean and the barriers by 5% of theirs. In narrower gaps those were 1.3%, 7% and 27%, the last mostly in a few cases. Cross-sections typically moved under twofold, but at worst by over 10⁵ (in Ge). By the later, fuller set of those repeats, about one in nine distances between the minima, and one in seven Huang–Rhys factors, moved by 10% or more. Searching 26 crossings in all coordinates changed their barriers by about 20% of their mean, and lowered 5 by over 0.1 eV. In a small cell, VASP's HSE06 repeated 172 sums of the two relaxation energies to 0.3% of their mean in the wider gaps, and to 0.5% in the narrower. In one more it ended in another electronic state, and was 55% higher. A barrier that rests on an extended curve is rough. Searching 47 defects again, with three times the random moves, found a state that was over 0.1 eV lower at 5 of their 154 stable charges (3%), all in oxides.", "definitions": "Q is the mass-weighted distance along the straight line from the higher charge's minimum (x = 0) to the lower's (x = 1). A charge's relaxation energy is its energy at the other's structure above its own minimum. Its phonon energy is from the cell's curvature along Q about that minimum, and its Huang–Rhys factor counts the phonons in its relaxation. A barrier on the curves is the least classical energy at which the two states meet, with the carrier at its band's edge. Tunnelling or a crossing off the line can make a real activation energy far lower, and a repulsive centre's field adds to it. Marcus's is (released − λ)²/4λ, for the mean relaxation energy λ, where the two are within twofold. A capture is inverted if it releases more than the final charge's relaxation energy. Light's energies are vertical ones, between the level and that band's edge. They're given where they lie in the gap and both charges keep the carrier on the defect, and don't show that it glows. A width is at half height, for a Gaussian. It takes one vibration along the line for all those in the cell, and so is narrower than they would give wherever soft and stiff ones both take part. A cross-section is for direct capture by many phonons alone, into one final structure, and is the coefficient over √(3kT/m), with the density-of-states mass. It leaves out capture through excited or hydrogen-like states, other vibrations, Auger capture and light, so a real one can be far larger. The carrier is taken to be in its band, though many oxides trap holes by themselves. A host's atom between the sites, with an empty site beside it, has sometimes just swung aside by about 1 Å, with its bonds whole. A small v is a vacancy.", "band_gap_eV": {"HSE06": 2.54, "DD-r²SCAN": 3.35, "HISS": 3.46, "r²SCAN": 1.26}, "level_above_valence_band_eV": {"HSE06": 1.1, "DD-r²SCAN": 1.35, "HISS": 1.33, "r²SCAN": 0.35}, "distance_between_the_minima_u½Å": {"HSE06": 2.66, "DD-r²SCAN": 2.67, "HISS": 2.64, "r²SCAN": 2.62}, "longest_move_of_an_atom_Å": {"HSE06": 0.19, "DD-r²SCAN": 0.2, "HISS": 0.2, "r²SCAN": 0.18}, "part_of_each_relaxation_energy_from_ions_beyond_the_cell_eV": 0.21, "states": [{"charge": 3, "net_spin_μB": 1, "structure_in_HSE06": "One Mo lies on a 4-fold site of Zn, with 5 O at 1.78 to 2.15 Å. Of the host's other atoms, these have drawn apart: Zn–O from 1.98 to 3.25 Å.", "relaxation_energy_eV": {"HSE06": 0.99, "DD-r²SCAN": 1.04, "HISS": 1.1, "r²SCAN": 0.85}, "phonon_energy_meV": {"HSE06": 32, "DD-r²SCAN": 32, "HISS": 34, "r²SCAN": 29}, "Huang_Rhys_factor": {"HSE06": 28.0, "DD-r²SCAN": 29.0, "HISS": 29.0, "r²SCAN": 25.0}}, {"charge": 2, "net_spin_μB": 2, "structure_in_HSE06": "One Mo lies 0.34 Å from a 4-fold site of Zn, with 5 O at 1.91 to 2.19 Å. Of the host's other atoms, these have drawn apart: Zn–O from 1.98 to 3.07 Å.", "relaxation_is_a_rough_one_from_an_extended_curve_in": "r²SCAN", "relaxation_energy_eV": {"HSE06": 1.06, "DD-r²SCAN": 1.11, "HISS": 1.18, "r²SCAN": 0.89}, "phonon_energy_meV": {"HSE06": 32, "DD-r²SCAN": 33, "HISS": 35, "r²SCAN": 30}, "Huang_Rhys_factor": {"HSE06": 29.0, "DD-r²SCAN": 30.0, "HISS": 31.0, "r²SCAN": 25.0}}], "electron_capture": {"reaction": "Mo_Zn(+3) + e⁻ → Mo_Zn(+2)", "centre": "attractive", "energy_released_eV": {"HSE06": 1.44, "DD-r²SCAN": 2.0, "HISS": 2.14, "r²SCAN": 0.91}, "barrier_rests_on_an_extended_curve_in": "HSE06, DD-r²SCAN and r²SCAN", "barrier_on_the_curves_eV": {"HSE06": 0.03, "r²SCAN": 0.0}, "Marcus's_barrier_eV": {"HSE06": 0.04, "DD-r²SCAN": 0.2, "HISS": 0.22, "r²SCAN": 0.0}, "emitted_light_eV": {"HSE06": 0.38, "DD-r²SCAN": 0.88, "HISS": 0.96}, "its_width_at_0_K_eV": {"DD-r²SCAN": 0.49, "HISS": 0.52}, "absorbed_light_that_frees_the_carrier_eV": {"HSE06": 2.43, "DD-r²SCAN": 3.03, "HISS": 3.24}, "doubts_on_the_cross_section": "An attractive centre often captures much faster through its hydrogen-like states.", "direct_multiphonon_cross_section_at_300_K_cm²": {"HSE06": 1.6e-15, "DD-r²SCAN": 3.5e-17, "HISS": 2.1e-17, "r²SCAN": 4.1e-15}, "its_range_among_the_hybrids_in_decades": 1.9, "in_HSE06": {"coupling_eV_per_u½Å": 0.0043, "coupling_taken_at": "Mo_Zn(+2)", "Sommerfeld_factor_at_300_K": 27.0, "coefficient_at_300_K_cm³_per_s": 3.8e-08, "cross_section_cm²": {"150 K": 2.5e-15, "450 K": 1.3e-15}, "its_activation_energy_near_300_K_eV": -0.01}}, "hole_capture": {"reaction": "Mo_Zn(+2) + h⁺ → Mo_Zn(+3)", "centre": "repulsive", "energy_released_eV": {"HSE06": 1.1, "DD-r²SCAN": 1.35, "HISS": 1.33, "r²SCAN": 0.35}, "barrier_rests_on_an_extended_curve_in": "HSE06", "barrier_on_the_curves_eV": {"HSE06": 0.0, "DD-r²SCAN": 0.03, "HISS": 0.01, "r²SCAN": 0.08}, "Marcus's_barrier_eV": {"HSE06": 0.0, "DD-r²SCAN": 0.02, "HISS": 0.01, "r²SCAN": 0.08}, "emitted_light_eV": {"HSE06": 0.11, "DD-r²SCAN": 0.32, "HISS": 0.22}, "absorbed_light_that_frees_the_carrier_eV": {"HSE06": 2.17, "DD-r²SCAN": 2.47, "HISS": 2.51}, "doubts_on_the_cross_section": "The coupling along the line is very weak, as it is where symmetry forbids it, so other vibrations, or a band just past the edge, may carry the capture. A point charge overstates the repulsion of so heavy or weakly screened a carrier.", "direct_multiphonon_cross_section_at_300_K_cm²": {"HSE06": 5.2e-23, "DD-r²SCAN": 2.8e-23, "HISS": 3.9e-23, "r²SCAN": 1.9e-24}, "its_range_among_the_hybrids_in_decades": 0.3, "in_HSE06": {"coupling_eV_per_u½Å": 0.0006, "coupling_taken_at": "Mo_Zn(+3)", "Sommerfeld_factor_at_300_K": 7.1e-06, "coefficient_at_300_K_cm³_per_s": 4.7e-16, "cross_section_cm²": {"150 K": 1.6e-24, "450 K": 2.5e-22}, "its_activation_energy_near_300_K_eV": 0.11}}, "agreement_between_methods": {"the_level_lies": {"in the gap's lower half": "HSE06, DD-r²SCAN, HISS and r²SCAN"}, "the_lower_barrier_on_the_curves_is": {"neither, within 0.05 eV or both too high": "HSE06", "the hole's": "DD-r²SCAN and HISS", "the electron's": "r²SCAN"}, "the_electron's_capture_is": {"inverted": "HSE06, DD-r²SCAN, HISS and r²SCAN"}, "the_hole's_capture_is": {"inverted": "HSE06, DD-r²SCAN and HISS", "not inverted": "r²SCAN"}, "range_of_λ_among_the_hybrids_as_percent_of_its_mean": 11}, "atoms_in_HSE06": {"orbital_that_takes_the_carrier": "By Löwdin's projections at x = 0.5 and one k-point, which can make like atoms differ, it has 68% on Mo1 (mostly d), 10% on O1 (mostly p) and 6% on O4 (mostly p), and 0% on the half of the atoms that is furthest from the defect.", "bonds_and_near_distances_that_change_most_Å_from_+3_to_+2": ["O1–Zn1 2.433 → 2.123", "O1–Mo1 1.783 → 1.911", "O4–Mo1 1.963 → 2.083", "Zn4–O4 2.130 → 2.029", "O1–Zn2 2.138 → 2.050", "Zn3–O1 2.137 → 2.050"], "columns": "atom | place at x = 0, in Å from the defect's middle | move to x = 1, in Å | moments at x = 0 and 1, in μB | Bader charges likewise", "nearest_atoms": ["Mo1 | 0.00 0.00 0.00 | 0.00 0.07 -0.05 | 0.79 1.62 | 2.58 2.25", "O1 | 0.00 -1.78 -0.15 | 0.00 -0.05 -0.12 | -0.01 0.06 | -1.13 -1.24", "O2 | -1.56 1.00 -0.22 | -0.08 0.02 -0.04 | 0.05 0.06 | -1.20 -1.24", "O3 | 1.57 1.00 -0.22 | 0.08 0.02 -0.04 | 0.05 0.06 | -1.20 -1.24", "O4 | 0.00 0.09 1.96 | 0.00 -0.02 0.07 | 0.06 0.07 | -1.24 -1.29", "O5 | 0.00 0.05 -2.15 | 0.00 0.02 -0.09 | 0.01 0.03 | -1.30 -1.30", "Zn1 | 0.00 -1.85 -2.58 | 0.00 -0.04 0.19 | 0.00 0.01 | 1.31 1.31", "Zn2 | -1.77 -2.85 0.36 | 0.08 0.05 -0.02 | 0.00 0.01 | 1.32 1.31", "Zn3 | 1.78 -2.85 0.36 | -0.08 0.05 -0.02 | 0.00 0.01 | 1.32 1.31", "Zn4 | 0.00 -1.83 2.89 | 0.00 0.05 -0.03 | 0.00 0.01 | 1.32 1.32", "Zn5 | 0.00 0.08 -5.41 | 0.00 -0.01 0.10 | 0.00 0.00 | 1.28 1.28"]}, "curves_in_HSE06": {"columns": "x | Q in u½Å | the cell's energy in eV above its own minimum, of Mo_Zn(+3) | of Mo_Zn(+2). Brackets mark a point that the curve leaves out, as one charge's electrons are changing their state there or before it, and a dash one that wasn't obtained.", "points": ["-1.62 | -4.30 | 2.618 | –", "-1.22 | -3.24 | 1.418 | –", "-0.82 | -2.18 | 0.616 | –", "-0.41 | -1.10 | 0.151 | (1.356)", "0.00 | 0.00 | 0.000 | 0.854", "0.25 | 0.66 | 0.052 | 0.482", "0.50 | 1.33 | 0.202 | 0.216", "0.75 | 1.99 | 0.447 | 0.054", "1.00 | 2.66 | 0.784 | 0.000", "1.40 | 3.73 | (1.407) | 0.149", "1.80 | 4.79 | – | 0.624", "2.17 | 5.77 | – | 1.441", "2.52 | 6.70 | – | 2.661"]}, "host_crystal": {"primitive_cell_Å": ["3.2354 0.0000 0.0000", "-1.6177 2.8020 0.0000", "0.0000 0.0000 5.2115"], "supercell_matrix": [[2, 4, -1], [1, -3, -1], [-4, -3, -1]], "nearest_image_Å": 12.4, "means_over_directions_in_r²SCAN": {"optical_permittivity": 4.36, "static_permittivity": 9.08, "mean_longitudinal_optical_phonon_meV": 70}, "masses_of_one_band_and_valley_in_HSE06": {"electron": {"density_of_states": 0.25, "harmonic_mean": 0.25}, "hole": {"density_of_states": 1.7, "harmonic_mean": 0.7}}}, "run_times": ["HSE06 relaxation and search for lower electronic states in our DFT code, 3 runs (140 atoms): 22 to 32 s each on one H100.", "HSE06 in our DFT code: both charges' relaxations, the points of both curves, and the searches for lower electronic states (140 atoms): 194 s on one H100.", "HSE06 relaxation of the perfect supercell, and band edges in the primitive cell, in our DFT code (140 atoms): 13 s on one H200.", "HSE06 electron–phonon couplings with the band edges in our DFT code (140 atoms): 4,458 s on 32 vCPUs (AMD EPYC 9755).", "DD-r²SCAN in our DFT code: both charges' relaxations, the points of both curves, and the searches for lower electronic states (140 atoms): 255 s on one H100.", "DD-r²SCAN relaxation of the perfect supercell, and band edges in the primitive cell, in our DFT code (140 atoms): 17 s on one H200.", "HISS in our DFT code: both charges' relaxations, the points of both curves, and the searches for lower electronic states (140 atoms): 246 s on one H100.", "HISS relaxation of the perfect supercell, and band edges in the primitive cell, in our DFT code (140 atoms): 26 s on one H200.", "r²SCAN in our DFT code: both charges' relaxations, the points of both curves, and the searches for lower electronic states (140 atoms): 928 s on 32 vCPUs (AMD EPYC 9755).", "r²SCAN relaxation of the perfect supercell, and band edges in the primitive cell, in our DFT code (140 atoms): 12 s on 32 vCPUs (AMD EPYC)."]}